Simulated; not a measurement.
{"formula": "MgHg2CdSe4", "space_group": "I-42m", "property": "spin–orbit splittings at the band edges", "method": {"name": "r²SCAN with spin–orbit coupling", "program": "dft", "known_error": "In our tests on 11 semiconductors with no atom heavier than tellurium, r²SCAN's split-off energies were typically 5% under the measured ones (in Carrier and Wei, arXiv:cond-mat/0403409), while its gaps are usually too narrow, and its spin splittings have had only one test against measurement (Sakano et al., arXiv:1205.3005)."}, "notes": ["The bands, and so the gap, were made self-consistent with spin–orbit coupling, with no atom moved.", "The remaining notes are on the crystal's structure and ground state.", "Without spin–orbit coupling, a narrow gap in r²SCAN+rVV10 of a compound of Sb, Te, Hg or Tl can be too wide as well as too narrow."], "caution": "Some of these results are doubtful; see the notes after them.", "values": {"r²SCAN_gap_without_the_coupling_eV": 0.68, "r²SCAN_gap_with_the_coupling_eV": 0.59, "valence_top_at": "Γ", "conduction_bottom_at": "Γ", "valence_split_off_energy_eV": 0.3, "valence_spin_splitting_meV": 4, "valence_spin_splitting_coefficient_α_eV_Å": 0.33, "conduction_spin_splitting_meV": 0, "conduction_spin_splitting_coefficient_α_eV_Å": 0.16}, "structure": {"cell": {"a": 6.095, "c": 12.082}, "sites": [["Mg", "2a", 0, 0, 0], ["Hg", "4d", 0, 0.5, 0.25], ["Cd", "2b", 0, 0, 0.5], ["Se", "8i", 0.2445, 0.2445, 0.1208]], "relaxed_in": "r²SCAN+rVV10", "starting_structure": "a calculated one from the Alexandria database"}, "ground_state": {"method": "r²SCAN+rVV10", "program": "dft", "energy_above_hull_meV_per_atom": 28, "magnetic_order": "none"}, "notes_on_the_results": {"notes": ["r²SCAN's gap with the coupling, 0.59 eV, is well under HSE06's with spin–orbit coupling, 1.01, which can make the spin splittings many times too large.", "Without the coupling, the valence edge at Γ has three levels within 77 meV. With it, the second pair of levels there lies 36 meV lower than the first, and the third 326 meV lower. That fits one threefold level which the crystal field has split, with a split-off energy of 301 meV, though the levels' orbitals weren't examined.", "Without the coupling, the conduction edge isn't a threefold level that lies clear of the other bands, so it gets no split-off energy.", "Spins at the valence edge: the band's two branches lie 3.5 meV apart. The edge lies 0.005 Å⁻¹ from Γ, where time reversal makes them meet, and under 1 meV higher than the band there. Near Γ they part by 2αk, with a linear coefficient α of 0.33 eV Å across [0 0 1] and next to nothing along it. The two branches carry next to no spin.", "Spins at the conduction edge: the band's two branches lie within 1 meV of each other. Near Γ they part by 2αk, with a linear coefficient α of 0.16 eV Å across [0 0 1] and next to nothing along it. The spins turn the opposite way to k as k goes round the point, in Dresselhaus's pattern. Their component along any one axis makes up at most 50% of their squared length, with each direction of k weighted by its splitting squared."]}, "run_times": {"this_property": ["r²SCAN single point, 2 runs (8 atoms): 4 s (75 k-points) and 14 s (200 k-points) on 4 vCPUs (AMD EPYC).", "r²SCAN single point with band energies, 2 runs (8 atoms, 5×5×5 k-mesh): 11 s (bands at 3 k-points) and 31 s (bands at 70 k-points) on 4 vCPUs (AMD EPYC).", "r²SCAN+SOC single point with band energies (8 atoms, 75 k-points, with a search for the band edges): 2.2 min on 16 vCPUs (Intel Xeon).", "Together these used 39 vCPU-minutes."]}}